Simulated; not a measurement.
{"formula": "BaSrIn2O5", "space_group": "Ima2", "property": "random alloy", "of": {"alloy": "(Ba1-xSrx)2In2O5", "x": 0.5}, "method": {"name": "r²SCAN on a special quasirandom cell of 126 atoms, at 0 K and without the entropy of mixing; the gap is HSE06's without spin–orbit coupling, self-consistent on one k-point, plus what a dense mesh adds in the end members, and with degenerate band edges averaged", "program": "The DFT code, and icet 4.0 for the arrangement", "known_error": "In our tests on 31 oxides and halides of Zn, Cd, Ga, In, Ge, Sn or Sb, HSE06's gap was nearly always narrower than the measured one, by 0.55 eV on average; in 15 alloys, mostly of tetrahedral semiconductors, its bowing was 0.2 eV off on average."}, "notes": ["In so small a cell the nearest of the shared sites are filled in an ordered way, and not at random.", "The formation energy is relative to bcc Ba, fcc Sr (ferromagnetic in r²SCAN, unlike the real metal; the moments lower that metal by about 8 meV per Sr atom), tetragonal In and O₂ molecules.", "Coordinates of k are in the reciprocal axes of the conventional cell."], "caution": "Some of these results are doubtful; see the notes after them.", "structure": {"cell": {"a": 16.311, "b": 6.098, "c": 5.908}, "sites": [[{"Ba": 0.5, "Sr": 0.5}, "8c", 0.1079, 0.0205, 0], ["In", "4a", 0, 0, 0.4915], ["In", "4b", 0.25, 0.5635, 0.028], ["O", "4b", 0.25, 0.6257, 0.3777], ["O", "8c", 0.0114, 0.7453, 0.2451], ["O", "8c", 0.1378, 0.0653, 0.4615]], "relaxed_in": "r²SCAN", "starting_structure": "one between the relaxed Ba2In2O5 and Sr2In2O5, both begun in the structure of Ba2In2O5, which is a calculated one from the Materials Project"}, "values": {"band_gap_eV": 2.27, "band_gap_with_spin_orbit_eV": 2.27, "gap_type": null, "valence_top_at": "zone-boundary point k = (1, 0, 0)", "conduction_bottom_at": "Γ", "least_direct_gap_eV": 2.27, "bowing_at_this_x_eV": -0.12, "end_members_gaps_in_this_structure_eV": {"Ba2In2O5": 2.19, "Sr2In2O5": 2.3}, "mixing_energy_meV_per_atom": 4.3, "interaction_parameter_eV_per_shared_site": 0.078, "formation_energy_eV_per_atom": -2.334, "density_g_per_cm3": 6.04, "volume_Å3_per_atom": 16.32, "volume_above_vegards_law_percent": 0.1}, "ground_state": {"method": "r²SCAN", "program": "dft", "energy_above_hull_meV_per_atom": 33}, "notes_on_the_results": {"notes": ["The direct and indirect gaps are too close to tell which is the smaller.", "Among measured and predicted phases the hull is of Ba2SrIn2O6 (I4/mmm) and SrIn2O4 (Pnma), and lies 29 meV per atom below the end members in this structure, from which the mixing energy is taken.", "The structure is the supercell's average, in Ba2In2O5's symmetry, and the atoms lie up to 0.21 Å from its sites. A learned potential took the relaxation's first steps, and DFT finished it."]}, "run_times": {"this_property": ["r²SCAN single point, 2 runs (18 atoms): 19 s (144 k-points) and 25 s (32 k-points, spin-polarised) on 4 vCPUs.", "r²SCAN relaxation (18 atoms, 32 k-points, 5 steps): 19 s on 4 vCPUs (AMD EPYC 9R45).", "r²SCAN single point with band energies, 2 runs (18 atoms, 32 k-points): 21 s (bands at 60 k-points) and 24 s (bands at 8 k-points) on 4 vCPUs.", "The learned potential PET-MAD, first guess at the structure, which DFT may not use (18 atoms): 13 s on 4 vCPUs (Intel Xeon).", "r²SCAN single point, 5 runs (18 atoms): from 14 s to 35 s (both of those: 32 k-points, spin-polarised) on 4 vCPUs, summing to 2.1 min.", "r²SCAN relaxation, 2 runs (18 atoms, 5 steps): 19 s (24 k-points) and 21 s (32 k-points) on 4 vCPUs (AMD EPYC).", "r²SCAN relaxation (126 atoms, 2×2×2 k-mesh, 4 steps): 1.7 min on 16 vCPUs (AMD EPYC).", "r²SCAN single point with band energies, 2 runs: 14 s (18 atoms, 32 k-points, bands at 60 k-points) and 24 s (126 atoms, 1 k-point, bands at 2 k-points) on 16 vCPUs (AMD EPYC).", "r²SCAN single point with band energies, 3 runs (18 atoms): from 10 s (7 k-points, bands at 2 k-points) to 13 s (32 k-points, bands at 8 k-points) on 4 vCPUs (AMD EPYC), summing to 33 s.", "The learned potential PET-MAD, relaxations of the shaken end members, with the choice of their supercell (126 atoms): 49 s on 4 vCPUs (Intel Xeon).", "HSE06 single point with band energies, 4 runs (18 atoms, bands at 2 k-points): from 16 s (7 k-points) to 44 s (64 k-points) on 16 vCPUs (AMD EPYC), summing to 1.9 min.", "icet and the learned potential PET-MAD, search for a special quasirandom structure, and its relaxation to start DFT from (126 atoms): 54 s on 4 vCPUs (Intel Xeon).", "r²SCAN+SOC single point with band energies, 2 runs (18 atoms, 7 k-points, bands at 2 k-points): 28 to 33 s each on 4 vCPUs (AMD EPYC).", "HSE06 single point with unfolded bands (126 atoms, 1 k-point, bands at 2 k-points): 19 min on 32 vCPUs (AMD EPYC).", "Together these used 12 vCPU-hours.", "Its runs, timed or not, include those on its pure end members."]}}